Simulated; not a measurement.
{"formula": "Zr2FeZn", "space_group": "P4/mmm", "property": "optical response and colour of a metal", "method": {"name": "r²SCAN", "program": "dft", "known_error": "In our tests on 21 metals, its reflectance near 633 nm missed the measured one by 4 percentage points in the median, but by 19 to 28 in copper, TiN and AuAl₂, and in an earlier test by 38 in VN."}, "notes": ["The spectrum is that of independent particles, without local fields or spin–orbit coupling. The free electrons' damping isn't calculated, but taken as 0.1 eV. The transitions between bands are smeared by 0.1 eV, and their lifetimes, which would smooth peaks and dips, are left out.", "A reflectance is a flat surface's at normal incidence, and the colour is that of its mirror reflection in daylight. They and ε are means over polarisations. The film is free-standing and has that mean ε, and the sunlight is AM1.5G. The sphere is far smaller than the wavelength, and a value for a range is a mean over photon energy.", "These are the figures of the magnetic order that is given, and can change much with that order. The plasma energy and colour can be far off if the moments are false.", "The lowest plasmon is taken as the first energy at which ε₁ rises through zero with an ε₂ under 2, or under 5 if that zero is sharp. The strongest peak of energy loss can lie far higher. Over 8 eV ε₁ often grazes zero, so the plasmon can be many eV wide, and another zero could have counted. Its energy hasn't been tested against measurement.", "The remaining notes are on the crystal's structure and ground state.", "r²SCAN puts the magnetic metals Cr, Fe and Co too low in energy beside many of their compounds, so one that has been made can seem unstable, most of all where that element is among its competing phases.", "r²SCAN can give a metal moments that are too large, or that the real one lacks, and can choose the wrong order."], "values": {"unscreened_plasma_energy_of_free_electrons_eV": 3.93, "least_unscreened_plasma_energy_over_polarisations_eV": 3.57, "polarisation_of_plasmon_and_onset": "along c", "lowest_plasmon_eV": 16.09, "interband_onset_eV": null, "reflectance_percent": {"450 nm": 51, "550 nm": 51, "633 nm": 49, "650 nm": 49}, "permittivity_at_633_nm": {"ε1": 5.8, "ε2": 19}, "interband_ε2": {"0.5 eV": 35, "0.75 eV": 35, "1 eV": 31, "1.25 eV": 23, "1.5 eV": 24, "2 eV": 19, "3 eV": 17, "5 eV": 7.0}, "colour_CIELAB": {"L*": 76, "a*": 0, "b*": -1, "C*": 1}, "sunlight_absorbed_by_an_opaque_piece_percent": 45, "daylight_through_a_10_nm_film_percent": 23, "width_of_hyperbolic_range_eV": 0.0, "absorption_of_a_small_sphere_in_water_um2_per_um3": {"400 to 700 nm": 13, "700 to 1350 nm": 5.7}, "mean_interband_ε2_from_800_to_2500_nm": 29}, "structure": {"cell": {"a": 4.6, "c": 3.34}, "sites": [["Zr", "2e", 0, 0.5, 0.5], ["Fe", "1a", 0, 0, 0], ["Zn", "1c", 0.5, 0.5, 0]], "relaxed_in": "r²SCAN", "starting_structure": "a calculated one from the Alexandria database"}, "ground_state": {"method": "r²SCAN", "program": "dft", "energy_above_hull_meV_per_atom": 82, "magnetic_order": "ferrimagnetic"}, "notes_on_the_results": {"notes": ["The free electrons' plasma energy is 3.93 eV (3.6 across c and 4.6 along c). The plasmon is given for light polarised along c, where the crystal conducts best. That polarisation's ε₁ first rises through zero at 1.43 eV, but with an ε₂ of 18 that is too damped to count as a plasmon. The lowest zero that is sharp, or has little loss, is the plasmon at 16.09 eV.", "For light polarised along c, the ε₂ of the transitions between bands is already over 1 at 0.3 eV, the lowest energy that is looked at, so no onset is given. A clear window, in which it stays under 1 just above the plasmon, is looked for only where the plasmon lies under 5 eV.", "The absorption of a small sphere of it in water has no strong, clear peak between 0.5 and 5 eV, but rises to 76 μm² per μm³ by 5 eV. The sphere's plasmon needs ε₁ near −3.5 and a small ε₂.", "From 0.73 eV to 1.42 eV, ε₁ is negative for one polarisation and positive for another, and that is the widest of several such stretches. But to count as hyperbolic it has to be larger in size than ε₂ in both, and no such range is 0.05 eV wide. Within that stretch it comes nearest at 1.26 eV, where ε is 6.1 + 26i across c and −4.5 + 20i along c."]}, "run_times": {"this_property": ["r²SCAN single point with independent-particle optics (4 atoms, 3,168 k-points, 1,584-point k-mesh for the optics, 65 bands, k·p interpolation between the k-points, spin-polarised): 97 s on 4 vCPUs (AMD EPYC)."]}}